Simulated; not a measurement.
{"formula": "Ca3EuBr8", "space_group": "R-3m", "property": "magnetic ground state among collinear orders", "method": {"name": "r²SCAN+rVV10", "program": "dft", "known_error": "On compounds whose moments are Eu's in our tests, it told rightly whether a magnet has a net moment or is an antiferromagnet in 40 of 65, gave a net moment to 25 of the 51 antiferromagnets, and gave moments to all 6 that have no magnetic order. Its competing phases and elements may have used any of our builds. Put on one zero, their energies agreed within 0.13 meV per atom in nine of ten, but about one magnetic run in fifty ended in another state."}, "notes": ["The moments are spins alone, and a site's is that within a sphere whose radius is about 0.4 of its atom's shortest bond.", "r²SCAN can make the volume of a compound of divalent Eu 5% too small.", "r²SCAN puts europium's filled 4f states too high, so the real gap may be much wider than r²SCAN's."], "caution": "Some of these results are doubtful; see the notes after them.", "values": {"magnetic_order": "ferromagnetic", "kind_of_order_is_decided_in_this_method": false, "net_moment_μB_per_formula_unit": 7.0, "magnetisation_T": 0.21, "site_moments_μB": {"Eu": 6.88}, "list_of_orders": [{"order": "spins opposed in none of the Eu–Eu pairs at 4.27 Å, none at 7.40 Å and all at 25.09 Å", "energy_meV_per_magnetic_atom": 0.0}, {"order": "parallel spins", "energy_meV_per_magnetic_atom": 0}, {"order": "spins opposed in 1/3 of the Eu–Eu pairs at 4.27 Å, 2/3 at 7.40 Å and 5/6 at 25.09 Å", "energy_meV_per_magnetic_atom": 4.3}, {"order": "spins opposed in 2/3 of the Eu–Eu pairs at 4.27 Å, 2/3 at 7.40 Å and 2/3 at 25.09 Å", "energy_meV_per_magnetic_atom": 8.4}]}, "structure": {"cell": {"a": 4.275, "c": 74.897}, "sites": [["Ca", "3a", 0, 0, 0], ["Ca", "6c", 0, 0, 0.0826], ["Eu", "3b", 0, 0, 0.5], ["Br", "6c", 0, 0, 0.1891], ["Br", "6c", 0, 0, 0.2712], ["Br", "6c", 0, 0, 0.3538], ["Br", "6c", 0, 0, 0.4364]], "relaxed_in": "r²SCAN+rVV10", "starting_structure": "a calculated one, made by putting other elements into a structure from the Materials Project or the Crystallography Open Database and relaxing it with the learned potential PET-OMat"}, "ground_state": {"method": "r²SCAN+rVV10", "program": "dft", "energy_above_hull_meV_per_atom": 21}, "notes_on_the_results": {"notes": ["By their coarse meshes of k-points, the list's energies can be several meV off.", "The magnetic order is undecided, since the lowest states are too close to rank with confidence. One of them has opposed spins and no net moment, and the values are for another.", "This is the lowest state found from nine collinear starts. The list's distances and energies, per Eu, are from rougher runs with fewer k-points, on the structure relaxed from parallel spins. With the full k-points, and relaxed only where that promised a gain, the best other state lies within 0.1 meV per Eu of it. The list leaves out further states, from +8.4 up."]}}